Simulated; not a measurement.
{"formula": "Li2CdZrF8", "space_group": "I-4", "property": "effective masses", "method": {"name": "r²SCAN without spin–orbit coupling or phonons, as the bare bands' conductivity masses, averaged over each edge's carriers at 300 K", "program": "The DFT code and BoltzTraP2 26.3.1"}, "notes": ["A carrier's mass is the harmonic mean over directions.", "The distance to the next band is the least at one k-point, among the states within 0.1 eV of the edge.", "Coordinates of k are in the reciprocal axes of the conventional cell.", "The remaining notes are on the crystal's structure and ground state.", "The gap of a halide in r²SCAN is typically 25 to 35% too narrow, by our tests."], "caution": "Some of these results are doubtful; see the notes after them.", "values": {"electron_mass_mₑ": 8.1, "electron_masses_by_direction_mₑ": {"in the ab plane": 9.5, "along c": 6.3}, "electron_density_of_states_mass_mₑ": 7.7, "effective_density_of_conduction_states_at_300_K_per_cm3": 5.3e+20, "conduction_bottom_at": "zone-boundary point k = (0, 0, 1)", "distance_to_the_next_conduction_band_eV": 0.15, "hole_mass_mₑ": 17, "hole_masses_by_direction_mₑ": {"in the ab plane": 25, "along c": 11}, "hole_density_of_states_mass_mₑ": 38, "effective_density_of_valence_states_at_300_K_per_cm3": 5.8e+21, "valence_top_at": "near k = (0.44, 0.28, 0.44)", "distance_to_the_next_valence_band_eV": 0.0}, "structure": {"cell": {"a": 5.084, "c": 10.509}, "sites": [["Li", "2a", 0, 0, 0], ["Li", "2c", 0, 0.5, 0.25], ["Cd", "2b", 0, 0, 0.5], ["Zr", "2d", 0, 0.5, 0.75], ["F", "8g", 0.1515, 0.287, 0.912], ["F", "8g", 0.1847, 0.7833, 0.3212]], "relaxed_in": "r²SCAN", "starting_structure": "a calculated one, made by putting other elements into a structure from the Materials Project or the Crystallography Open Database and relaxing it with the learned potential PET-OMat"}, "ground_state": {"method": "r²SCAN", "program": "dft", "energy_above_hull_meV_per_atom": 0, "magnetic_order": "none"}, "notes_on_the_results": {"on_the_method": {"known_error": "We have no test on bands as narrow as its electrons' and holes', whose masses depend strongly on the functional, and whose real carriers often hop as small polarons."}}, "run_times": {"this_property": ["r²SCAN single point with band energies, 3 runs (12 atoms, 75 k-points): from 6 s (bands at 1 k-point) to 12 s (bands at 67 k-points) on 4 vCPUs (Intel Xeon), summing to 29 s.", "r²SCAN single point with band energies, 3 runs (12 atoms, 75 k-points): from 7 s (bands at 320 k-points) to 10 s (bands at 296 k-points) on 16 vCPUs (AMD EPYC), summing to 26 s.", "BoltzTraP2, band interpolation and Boltzmann transport (12 atoms, 8 bands, 416 irreducible k-points): 12 s on 4 vCPUs (Intel Xeon).", "Together these used 9.7 vCPU-minutes."]}}